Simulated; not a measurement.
{"formula": "Pb5SnBr12", "space_group": "C2/m", "property": "Bader charges", "method": {"name": "r²SCAN+rVV10, with Bader's analysis of the density", "program": "our DFT code", "known_error": "In our tests on over 100 crystals, our DFT code's and VASP's mean charges of an element differed by 0.01 e in the median, and by about 0.3 e at most, in perchlorates, where our DFT code's match a calculation with all the electrons."}, "notes": ["A Bader charge is not an oxidation state: in a salt it's usually smaller, and in an alloy it also counts how the atoms share the space.", "Our own script averages the atoms' charges, and gives any maximum of the density on a bond between two like atoms of a non-metal or metalloid to those atoms.", "The values leave out spin–orbit coupling.", "The remaining notes are on the crystal's structure and ground state.", "Without spin–orbit coupling, the gap in r²SCAN+rVV10 of a halide of Tl or Pb is typically about 10% too narrow.", "With spin–orbit coupling a gap in r²SCAN+rVV10 is usually too narrow, so it needn't be nearer the real one than the gap without."], "values": {"mean_charges_e": {"Pb": 1.19, "Sn": 1.19, "Br": -0.6}, "mean_basin_volumes_Å3": {"Pb": 25.4, "Sn": 23.7, "Br": 39.2}}, "structure": {"cell": {"a": 7.614, "b": 13.187, "c": 12.764, "beta": 101.47}, "sites": [["Pb", "2a", 0, 0, 0], ["Pb", "4g", 0, 0.3332, 0], ["Pb", "4h", 0, 0.1667, 0.5], ["Sn", "2d", 0, 0.5, 0.5], ["Br", "4i", 0.2151, 0, 0.632], ["Br", "4i", 0.378, 0, 0.1333], ["Br", "8j", 0.2084, 0.3356, 0.632], ["Br", "8j", 0.1221, 0.1666, 0.8659]], "relaxed_in": "r²SCAN+rVV10", "starting_structure": "a calculated one from the Alexandria database"}, "ground_state": {"method": "r²SCAN+rVV10", "program": "our DFT code", "energy_above_hull_meV_per_atom": 42, "magnetic_order": "none"}, "run_times": {"this_property": ["Our DFT code, r²SCAN+rVV10 single point with Bader charges (18 atoms, 63 k-points): 24 s on 16 vCPUs (Intel Xeon)."]}}